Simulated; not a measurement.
{"formula": "Hf5TaFe6", "space_group": "Cmmm", "property": "altermagnetism and spin splitting", "method": {"name": "r²SCAN", "program": "dft", "known_error": "Its classing of a given order agreed with a second analysis for all 137 antiferromagnets in our tests, so it is as sure as the calculated order and structure."}, "notes": ["The values leave out spin–orbit coupling.", "The remaining notes are on the crystal's structure and ground state.", "r²SCAN puts the magnetic metals Cr, Fe and Co too low in energy beside many of their compounds, so one that has been made can seem unstable, most of all where that element is among its competing phases.", "r²SCAN can give a metal moments that are too large, or that the real one lacks, and can choose the wrong order."], "structure": {"cell": {"a": 4.439, "b": 13.315, "c": 6.185}, "sites": [["Hf", "2a", 0, 0, 0], ["Hf", "4i", 0, 0.3331, 0], ["Hf", "4j", 0, 0.3338, 0.5], ["Ta", "2d", 0, 0, 0.5], ["Fe", "4l", 0, 0.5, 0.2575], ["Fe", "8n", 0, 0.1631, 0.2537]], "relaxed_in": "r²SCAN", "starting_structure": "a calculated one from the Alexandria database"}, "values": {"is_altermagnet": false, "largest_spin_moment_within_a_sphere_μB": 1.2}, "ground_state": {"method": "r²SCAN", "program": "dft", "energy_above_hull_meV_per_atom": 73, "magnetic_order": "antiferromagnetic"}, "notes_on_the_results": {"notes": ["In the calculated order, spins are opposed in all of the Fe1–Fe1 pairs at 3.00 Å and in all of the Fe2–Fe2 pairs at 3.05 Å. An element's sites are numbered as they come in the structure. The real crystal's pattern can be another.", "It isn't an altermagnet, since an inversion takes one spin's atoms to the other's, which makes the two spins' bands the same at every k-point. None of the orders that were searched is one."]}}